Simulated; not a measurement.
{"formula": "ZrF4", "space_group": "P2_1/c", "property": "point defect", "of": {"defect": "Cl on F's site", "site": ["F", "4e", 0.1414, 0.6578, 0.5213]}, "method": {"name": "HSE06 supercell at one k-point, with the atoms held where r²SCAN left them after a search in PBEsol, and corrected for its size", "program": "VASP 6.6.1, with our DFT code for the band gap and the permittivities, and pydefect 0.10.1 for the correction", "known_error": "This sort of defect wasn't checked systematically, but donors' levels deeper than 0.1 eV were 0.3 eV from measured ones on average, and anion vacancies' 0.5 eV."}, "notes": ["No charge more positive than +4 was calculated, though it may reach one, so a level may be missing. An electron that might trap itself beside it wasn't sought. Only the nearest neighbours are listed, so longer bonds may be left out.", "The remaining notes are on the crystal's structure and ground state.", "The measured crystal that matches it was made under high pressure, and may be only metastable at normal pressure.", "The gap of a halide in r²SCAN is typically 25 to 35% too narrow, by our tests."], "caution": "Some of these results are doubtful; see the notes after them.", "structure": {"cell": {"a": 5.589, "b": 5.602, "c": 7.98, "beta": 105.91}, "sites": [["Zr", "4e", 0.2117, 0.1666, 0.1698], ["F", "4e", 0.0053, 0.0399, 0.7086], ["F", "4e", 0.1414, 0.6578, 0.5213], ["F", "4e", 0.3131, 0.2405, 0.4522], ["F", "4e", 0.4827, 0.0423, 0.7348]], "relaxed_in": "r²SCAN", "starting_structure": "a measured one from the Crystallography Open Database"}, "values": {"host_band_gap_eV": 7.84, "stable_charges": [4, 2, 0], "further_charges_may_be_stable": true, "transition_levels": [{"charges": "+4/+2", "above_valence_band_eV": 0.82, "below_conduction_band_eV": 7.02}, {"charges": "+2/0", "above_valence_band_eV": 2.29, "below_conduction_band_eV": 5.55}]}, "ground_state": {"method": "r²SCAN", "program": "our DFT code", "energy_above_hull_meV_per_atom": 0, "magnetic_order": "none"}, "notes_on_the_results": {"notes": ["Charges from +4 to −2 were calculated, in a supercell of 80 atoms whose images lie 10.1 Å apart. There, at one mean-value k-point, away from Γ, VASP relaxed 25 defect structures with PBEsol, and then, with r²SCAN, the best at each charge that the defect held. A relaxation stops, often at its first step in the second functional, once it is predicted to gain under 4 meV more in the first or 8 meV in the second, and that gain is counted. One that runs out of steps may have up to 50 meV left. The size correction (after Kumagai and Oba) uses a static permittivity of 8.7 to 12.4 by axis. Of three sites it is on the one that is lowest at a charge of 0, by 0.56 and 0.80 eV in PBEsol. Its other charges were started only there, and on another site its levels may differ. Of the four sites that F has, only three were calculated.", "VASP then ran HSE06 on five of the defect's structures and on the perfect cell, with the atoms held. Those are the states that were stable in r²SCAN or might become so, and the hybrid hasn't tested any other charge. The valence-band top is the perfect cell's highest level, moved by r²SCAN's step from its k-point to the true top, and the gap of 7.8 eV is HSE06's by our DFT code.", "As the Fermi level rises through the gap, the defect's charge goes from +4 to +2, then 0. (+4/+2) lies 0.82 eV above the valence-band top and 7.02 eV below the conduction-band bottom. It takes more than one electron at once (negative U), and there the charge +3 lies 0.13 eV higher. (+2/0) lies 2.29 eV above the valence-band top and 5.55 eV below the conduction-band bottom. It takes more than one electron at once, but there the charge +1 lies 0.02 eV higher, so near that a negative U isn't shown. No negative state was found to be stable in the gap.", "Counting from the valence-band top, the study from r²SCAN's energies, in the same gap, has (+4/+2) at 0.88 eV; (+2/+1) at 2.15 eV; (+1/0) at 2.34 eV.", "At a charge of 0, it has 2 Zr at 2.50 to 2.53 Å and 11 F at 2.59 to 3.02 Å, where F had 2 Zr at 2.14 Å and 8 F at 2.33 to 2.83 Å, and lies 0.5 Å off the site. At a charge of +2, it has 2 F at 1.90 Å, where F had 2 Zr at 2.14 Å and 4 F at 2.33 to 2.59 Å (of which 2 Zr are now 2.90 to 2.99 Å away and 2 F are now 3.05 Å away), and lies 0.8 Å off the site. At a charge of +4, it has 4 F at 1.73 to 1.94 Å, where F had 2 Zr at 2.14 Å and 4 F at 2.33 to 2.59 Å (of which 2 Zr are now 3.30 to 3.69 Å away and 2 F are now 3.03 to 4.16 Å away), and lies 1.7 Å off the site, and one F atom has moved 2.1 Å towards the defect's site.", "At a charge of +3, HSE06 leaves a force of 1.2 eV/Å, net of any in the perfect cell, on an atom of a localised state that misses being stable by 0.13 eV, so that state might gain up to some tenths of an eV by relaxing.", "In the study in r²SCAN, the last hole at a charge of +4 is bound hardly more deeply, if at all, than one that traps itself in the perfect crystal, which gains 2.01 eV with its self-interaction avoided. So it may belong or pass to the host, and that charge may not be stable. HSE06 often makes so wide a gap too narrow, by a few tenths of an eV or, in the widest, by over 2 eV, so levels may lie further from one edge or both than is given, and one just inside the true gap may be missed."]}, "run_times": {"this_property": ["Our DFT code, r²SCAN single point (20 atoms, 40 k-points): 8 s on 4 vCPUs (AMD EPYC).", "Our DFT code, HSE06 single point with band energies (20 atoms, 24 k-points, bands at 4 k-points): 82 s on 16 vCPUs (AMD EPYC).", "Our DFT code, r²SCAN single point with band energies (20 atoms, 90 k-points, bands at 4 k-points): 16 s on 4 vCPUs (AMD EPYC).", "Our DFT code, r²SCAN DFPT Γ-point phonons, permittivity and Born charges with their ground state (20 atoms, 40 k-points, further k-points of its own for the field's response): 41 s on 16 vCPUs (AMD EPYC).", "pydefect, finite-size charge corrections, 28 runs: 2 to 3 s each on 4 vCPUs, summing to 69 s.", "Its runs, timed or not, include those on the perfect crystal, and the semilocal search for the defect's structures."]}}